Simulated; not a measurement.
{"material": "amorphous In₈₈Sn₁₂ oxide", "nominal_atomic_percent": {"In": 34.38, "O": 60.94, "Sn": 4.69}, "how_its_cells_were_made": "The learned potential PET-MAD-S 1.6 cooled 6 melts of about 99 atoms (starting temperature 3200 to 3500 K) at 70 to 660 K/ps, with its pressure corrected to DFT's, to 45% of their starting temperature, and then to 300 K in a few ps. VASP, in r²SCAN+rVV10 without spin, then relaxed each glass's atoms and volume at 0 K. Springs kept the hot anions from pairing. So fast a quench leaves more disorder than a real glass has, and the composition may really crystallise or unmix.", "cell": "Number 5 of 6. One cell's values scatter about the glass's.", "atoms_in_the_cell": {"In": 34, "O": 59, "Sn": 4}, "structure": {"method": "A learned potential's quench, last relaxed in r²SCAN+rVV10 by our DFT code.", "cubic_cell_side_angstrom": 10.958, "positions_angstrom": {"In": [[4.19, 10.63, 1.63], [4.64, 2.64, 1.95], [2.1, 8.23, 2.59], [10.19, 7.54, 5.52], [4.28, 7.63, 10.88], [4.99, 1.68, 9.68], [2.72, 1.62, 7.22], [10.34, 10.26, 8.16], [2.12, 10.86, 10.24], [10.3, 1.23, 5.6], [6.8, 4.64, 3.68], [7.61, 9.89, 5.38], [5.23, 3.76, 7.07], [10.3, 10.26, 3.02], [9.68, 1.08, 0.08], [6.23, 6.82, 6.46], [1.7, 1.71, 3.39], [10.67, 3.25, 8.69], [7.74, 1.22, 7.79], [1.38, 7.68, 8.62], [7.71, 6.64, 1.23], [1.8, 9.77, 5.89], [3.11, 5.27, 2.8], [2.76, 4.9, 8.73], [8.76, 4.5, 6.24], [1.35, 2.78, 0.53], [8.86, 6.58, 8.85], [10.17, 8.7, 0.22], [4.73, 9.8, 7.67], [7.4, 0.42, 2.37], [3.12, 6.88, 5.95], [4.99, 1.03, 4.82], [9.59, 2.93, 2.8], [0.17, 5.73, 0.57]], "O": [[3.12, 9.35, 0.38], [6.58, 0.68, 6.06], [0.43, 2.89, 4.58], [10.64, 3.9, 1.31], [0.6, 1.46, 9.98], [6.21, 0.04, 8.91], [6.67, 4.79, 5.9], [2.93, 8.54, 7.34], [0.89, 0.43, 7.09], [0.82, 0.04, 4.41], [3.85, 9.25, 3.15], [3.5, 0.33, 8.74], [7.61, 5.57, 10.24], [8.86, 0.12, 9.37], [10.4, 5.54, 5.17], [10.75, 6.97, 9.84], [3.61, 1.03, 3.15], [6.12, 1.83, 3.21], [6.49, 2.78, 8.43], [2.58, 5.16, 4.79], [2.78, 6.65, 9.87], [8.36, 6.87, 6.78], [1.63, 5.95, 7.23], [6.05, 10.95, 0.69], [9.0, 10.28, 1.21], [5.35, 8.53, 9.35], [9.69, 7.06, 1.4], [4.51, 5.75, 7.38], [4.18, 6.92, 1.92], [9.1, 0.88, 3.78], [6.28, 8.21, 0.94], [9.37, 2.51, 7.0], [8.41, 8.43, 9.89], [4.85, 7.15, 4.85], [7.03, 6.75, 3.28], [9.84, 4.98, 7.96], [0.63, 9.51, 9.7], [0.25, 1.37, 1.87], [2.56, 3.34, 2.12], [1.32, 3.26, 7.28], [6.48, 9.82, 3.56], [5.68, 3.07, 0.16], [1.56, 8.01, 4.71], [4.91, 4.35, 3.05], [4.01, 2.61, 5.84], [8.27, 2.05, 1.3], [1.17, 4.29, 10.03], [3.39, 1.34, 0.36], [9.06, 10.77, 6.63], [9.04, 2.83, 9.91], [7.75, 4.59, 1.76], [8.49, 3.67, 4.34], [0.63, 9.34, 1.71], [3.63, 10.85, 6.04], [1.54, 6.34, 1.99], [9.28, 8.96, 4.39], [0.1, 8.56, 7.12], [3.73, 3.09, 8.61], [6.28, 8.86, 6.64]], "Sn": [[6.82, 9.59, 10.28], [5.49, 8.03, 3.13], [7.59, 3.65, 0.01], [1.02, 4.52, 5.76]]}}, "density": {"method": "The volume that VASP's r²SCAN+rVV10 gave after the learned potential's quench.", "known_error": "It was 4% from the measured density (root mean square) in 45 oxide glasses and dense films.", "g_per_cm3": 6.72}, "thermal_conductivity": {"method": "Calculated by the harmonic theory of Allen and Feldman, in r²SCAN+rVV10 without spin, by our plane-wave PAW DFT code. That relaxed the cell's atoms again at its volume, to 0.003 eV/Å, and found its force constants by perturbation theory, at 500 eV and Γ. They were interpolated to 4×4×4 wavevectors, with the long-ranged forces of the Born charges. A mode's diffusivity sums its couplings to the others by the heat flux, and we gave that sum's delta function a Gaussian's standard deviation of 1 meV, which is four spacings of the lower half of the modes. The modes have Bose–Einstein statistics, and the structure is frozen at every temperature. Anharmonicity, the long free paths of sound waves, any electrons' heat and a film's interfaces are left out.", "known_error": "It usually reads low, and it failed its check on films. For about 55 bulk oxide glasses at room temperature, it gave a median 0.8 of the measured value, and 0.65 to 1.1 for eight in ten. About a quarter of those were measured as diffusivities, which we multiplied by our own heat capacities. For 19 oxide and nitride films the median was 0.8 too, but that range was 0.5 to 1.6, and it predicted the changes between one laboratory's films no better than assuming none. In–Zn and In–Ga–Zn oxides read 0.45 to 0.75, and no oxide of Hf or Zr could be checked. Other temperatures are nearly unchecked, and the cold values can be much lower still, as Si₃N₄'s was at 100 K.", "at_300_k_w_per_m_k": 0.799, "along_x_y_and_z_at_300_k_w_per_m_k": [0.791, 0.839, 0.768], "by_temperature_w_per_m_k": {"100 K": 0.46, "150 K": 0.597, "200 K": 0.692, "250 K": 0.756, "300 K": 0.799, "400 K": 0.851, "500 K": 0.879, "600 K": 0.896}}, "dielectric_response": {"method": "Perturbation theory in r²SCAN+rVV10 by our DFT code, on a shifted 2×2×2 mesh, with the ions' part from the harmonic modes at Γ. One soft mode can dominate that part in a cell.", "known_error": "These weren't themselves checked against measurements. In 356 oxide cells both constants were a median 2% above those of a method in VASP, whose static constant erred by about 25% against measured oxides. That one was 1.6 to 1.8 times too high for five of nine films with much La or Zr, and only 0.4 to 0.6 of the four highest measured constants, those of Nb₂O₅, SrTa₂O₆, LaLuO₃ and a bismuth borate.", "electronic_dielectric_constant": 4.41, "static_dielectric_constant": 17.9, "mean_born_charges_e": {"In": 3.23, "O": -2.13, "Sn": 4.03}}, "notes_on_the_results": {"remarks": ["3 of the 6 melts showed Bragg peaks at first, and ended amorphous only when cooled again, faster."]}, "run_times": ["r²SCAN+rVV10 relaxation, perturbation theory with a field and Allen–Feldman sums in our DFT code (97 atoms): 670 s on 16 vCPUs (AMD EPYC)."]}